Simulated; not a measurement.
{"formula": "Pd3Au12In", "space_group": "P4/mmm", "property": "orbital make-up of the electronic states", "method": {"name": "r²SCAN, with Löwdin's projections of the states", "program": "our DFT code", "known_error": "In our tests on 61 crystals, our DFT code and VASP agreed within 0.05 eV on a centre and 1 point on a share nine times in ten, but another choice of orbitals often changes a share by 10 to 60% of itself, and typically moves a centre by 0.1 eV, or by 0.3 for an early metal's d and 0.7 for a metal's p."}, "notes": ["Our DFT code projects the states on free atoms' orbitals, made orthogonal by Löwdin's method, and our own script averages over energy, so counts and shares are approximate.", "A shell's centre is the mean energy of the middle 80% of its filled states, over all its element's atoms, and its marks are the means around their 10% and 90% points. Its count includes its share of the bonds, so a formally empty shell has one too.", "Energies are from the Fermi level, and states are counted down to −12 eV, or −17 for In 5s and In 5p. A shell may have gaps between its marks, so its centre is a mean and needn't be a level. Weight in a distant band can pull a mark far out, and the centre too.", "Densities of states are of both spins, and are converged to about 5%, except beside narrow peaks and in dips. Those at the Fermi level are averaged over about 0.1 eV, so beside a steep edge they take in its tail.", "These states are calculated without spin–orbit coupling, which would split Au 5d and In 5p."], "caution": "Some of these results are doubtful; see the notes after them.", "values": {"filled_shells": {"Pd 4d": {"electrons_per_atom": 9.5, "centre_eV": -2.07, "lower_mark_eV": -4.9, "upper_mark_eV": -0.9}, "Au 5d": {"electrons_per_atom": 9.7, "centre_eV": -4.28, "lower_mark_eV": -6.1, "upper_mark_eV": -2.0}, "In 5s": {"electrons_per_atom": 1.3, "centre_eV": -6.49, "lower_mark_eV": -9.4, "upper_mark_eV": -1.5}, "In 5p": {"electrons_per_atom": 2.4, "centre_eV": -4.37, "lower_mark_eV": -7.7, "upper_mark_eV": -0.6}}, "states_at_the_fermi_level_per_eV_per_atom": 0.26, "mean_states_per_eV_per_atom_in_ranges_from_the_fermi_level": {"−1.5 to 0 eV": 0.88, "−0.3 to 0 eV": 0.34, "0 to 0.3 eV": 0.24, "0 to 1.5 eV": 0.27}, "shares_at_the_fermi_level_percent": {"Au 5d": 27, "Pd 4d": 15, "In 5p": 9, "In 5s": 3, "the rest": 46}, "states_at_the_fermi_level_per_eV_per_atom_of_its_element": {"Pd 4d": 0.21, "Au 5d": 0.094, "In 5s": 0.12, "In 5p": 0.38}}, "structure": {"cell": {"a": 4.143, "c": 16.029}, "sites": [["Pd", "1a", 0, 0, 0], ["Pd", "2g", 0, 0, 0.2463], ["Au", "1c", 0.5, 0.5, 0], ["Au", "1d", 0.5, 0.5, 0.5], ["Au", "2h", 0.5, 0.5, 0.2453], ["Au", "4i", 0, 0.5, 0.1229], ["Au", "4i", 0, 0.5, 0.3695], ["In", "1b", 0, 0, 0.5]], "relaxed_in": "r²SCAN", "starting_structure": "a calculated one from the Alexandria database"}, "ground_state": {"method": "r²SCAN", "program": "our DFT code", "energy_above_hull_meV_per_atom": 43, "magnetic_order": "none"}, "notes_on_the_results": {"notes": ["Within 1.5 eV of the Fermi level the density of states, per eV and atom and averaged over about 0.1 eV, is highest (1.97) at the lower end of that range. Within 1.5 eV of the Fermi level it is lowest (0.22) at +1.35 eV.", "The rest of the states lies in shells that aren't named, such as most elements' outer s, or in no orbital, as between the atoms. At the Fermi level it is so large that the named shells are a poor description. Most metals' empty p shells aren't projected on, so their neighbours' counts and shares take in part of that weight."]}, "run_times": {"this_property": ["Our DFT code, r²SCAN single point with density of states (16 atoms, 243 k-points, 1,024-point k-mesh for the density of states): 70 s on 16 vCPUs (Intel Xeon)."]}}